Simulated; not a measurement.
{"formula": "PdCrSnO6", "space_group": "P4_2nm", "property": "magnetic ground state among collinear orders", "method": {"name": "r²SCAN", "program": "dft", "known_error": "On insulators without a U in our tests, it told rightly whether a magnet has a net moment or is an antiferromagnet in 124 of 135, missed measured ordered moments by 0.4 μB on average, and gave an order to 9 of 22 that really have none. Its competing phases and elements may have used one too. Put on one zero, their energies agreed within 0.13 meV per atom in nine of ten, but about one magnetic run in fifty ended in another state."}, "notes": ["The moments are spins alone, and a site's is that within a sphere whose radius is about 0.4 of its atom's shortest bond.", "A label such as O3 counts that element's sites, in the structure's order.", "The values with spin–orbit coupling rest on a further run, with no atom moved and the spins started along c. All the others leave it out."], "caution": "Some of these results are doubtful; see the notes after them.", "structure": {"cell": {"a": 4.562, "c": 9.26}, "sites": [["Pd", "2a", 0, 0, 0], ["Cr", "2a", 0, 0, 0.3348], ["Sn", "2a", 0, 0, 0.6662], ["O", "4c", 0.185, 0.185, 0.1728], ["O", "4c", 0.1931, 0.1931, 0.4927], ["O", "4c", 0.2049, 0.2049, 0.8359]], "relaxed_in": "r²SCAN", "starting_structure": "a calculated one from the Alexandria database"}, "values": {"magnetic_order": "antiferromagnetic", "kind_of_order_is_decided_in_this_method": true, "net_moment_μB_per_formula_unit": 0.0, "site_moments_μB": {"Cr": [1.7, -1.7], "O3": [0.06, -0.06]}, "with_spin_orbit": {"sizes_of_spin_moments_μB": {"Cr": 1.69}}, "without_it_on_the_same_k_points": {"sizes_of_spin_moments_μB": {"Cr": 1.7}}, "list_of_orders": [{"order": "the ground state's order (spins opposed in all of the Cr–Cr pairs at 4.56 Å and half at 5.64 Å)", "energy_meV_per_magnetic_atom": -6.2}, {"order": "spins opposed in half of the Cr–Cr pairs at 4.56 Å and half at 5.64 Å", "energy_meV_per_magnetic_atom": -0.2}, {"order": "parallel spins", "energy_meV_per_magnetic_atom": 0}, {"order": "spins opposed in none of the Cr–Cr pairs at 4.56 Å and half at 5.64 Å", "energy_meV_per_magnetic_atom": 3.0}]}, "ground_state": {"method": "r²SCAN", "program": "dft", "energy_above_hull_meV_per_atom": 69}, "notes_on_the_results": {"notes": ["By their coarse meshes of k-points, the list's energies can be several meV off.", "Spins are opposed in all of the Cr–Cr pairs at 4.56 Å and in half at 5.64 Å. The spins form (111) layers 1.5 Å apart, two up and two down.", "This is the lowest state found from 13 collinear starts. The list's distances and energies, per Cr, are from rougher runs with fewer k-points, on the structure relaxed from parallel spins. With the full k-points, and relaxed only where that promised a gain, this state lies 6.2 meV per Cr below parallel spins. Relaxing this order promised next to no gain, so its structure is the one to which the parallel start relaxed. The list leaves out further states, from +1.7 up.", "Without a U, the gap in r²SCAN of a compound with moments on an open d shell can be several times too narrow."]}}